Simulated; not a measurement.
{"formula": "TiPd12Bi3", "space_group": "P4/mmm", "property": "orbital make-up of the electronic states", "method": {"name": "r²SCAN, with Löwdin's projections of the states", "program": "our DFT code", "known_error": "In our tests on 61 crystals, our DFT code and VASP agreed within 0.05 eV on a centre and 1 point on a share nine times in ten, but another choice of orbitals often changes a share by 10 to 60% of itself, and typically moves a centre by 0.1 eV, or by 0.3 for an early metal's d and 0.7 for a metal's p."}, "notes": ["Our DFT code projects the states on free atoms' orbitals, made orthogonal by Löwdin's method, and our own script averages over energy, so counts and shares are approximate.", "A shell's centre is the mean energy of the middle 80% of its filled states, over all its element's atoms, and its marks are the means around their 10% and 90% points. Its count includes its share of the bonds, so a formally empty shell has one too.", "Energies are from the Fermi level, and states are counted down to −12 eV, or −17 for Ti 3d, Bi 6s and Bi 6p. A shell may have gaps between its marks, so its centre is a mean and needn't be a level. Weight in a distant band can pull a mark far out, and the centre too.", "Densities of states are of both spins, and are converged to about 5%, except beside narrow peaks and in dips. Those at the Fermi level are averaged over about 0.1 eV, so beside a steep edge they take in its tail.", "The rest of the states lies in shells that aren't named, such as most elements' outer s, or in no orbital, as between the atoms. Most metals' empty p shells aren't projected on, so their neighbours' counts and shares take in part of that weight.", "These states are calculated without spin–orbit coupling, which would split Bi 6p."], "values": {"filled_shells": {"Ti 3d": {"electrons_per_atom": 2.6, "centre_eV": -2.8, "lower_mark_eV": -5.0, "upper_mark_eV": -0.5}, "Pd 4d": {"electrons_per_atom": 9.3, "centre_eV": -3.04, "lower_mark_eV": -4.9, "upper_mark_eV": -1.3}, "Bi 6s": {"electrons_per_atom": 1.7, "centre_eV": -11.51, "lower_mark_eV": -12.8, "upper_mark_eV": -3.0}, "Bi 6p": {"electrons_per_atom": 3.0, "centre_eV": -4.63, "lower_mark_eV": -6.3, "upper_mark_eV": -1.0}}, "states_at_the_fermi_level_per_eV_per_atom": 0.73, "mean_states_per_eV_per_atom_in_ranges_from_the_fermi_level": {"−1.5 to 0 eV": 0.65, "−0.3 to 0 eV": 0.45, "0 to 0.3 eV": 0.73, "0 to 1.5 eV": 0.66}, "shares_at_the_fermi_level_percent": {"Pd 4d": 51, "Bi 6p": 27, "Ti 3d": 10, "Bi 6s": 1, "the rest": 10}, "states_at_the_fermi_level_per_eV_per_atom_of_its_element": {"Ti 3d": 1.2, "Pd 4d": 0.5, "Bi 6s": 0.054, "Bi 6p": 1.05}}, "structure": {"cell": {"a": 4.043, "c": 16.277}, "sites": [["Ti", "1a", 0, 0, 0], ["Pd", "1c", 0.5, 0.5, 0], ["Pd", "1d", 0.5, 0.5, 0.5], ["Pd", "2h", 0.5, 0.5, 0.2424], ["Pd", "4i", 0, 0.5, 0.1121], ["Pd", "4i", 0, 0.5, 0.3714], ["Bi", "1b", 0, 0, 0.5], ["Bi", "2g", 0, 0, 0.2439]], "relaxed_in": "r²SCAN", "starting_structure": "a calculated one from the Alexandria database"}, "ground_state": {"method": "r²SCAN", "program": "our DFT code", "energy_above_hull_meV_per_atom": 30, "magnetic_order": "none"}, "notes_on_the_results": {"notes": ["Within 1.5 eV of the Fermi level the density of states, per eV and atom and averaged over about 0.1 eV, is highest (1.19) at the lower end of that range. Within 1.5 eV of the Fermi level it is lowest (0.20) at −0.40 eV."]}, "run_times": {"this_property": ["Our DFT code, r²SCAN single point with density of states (16 atoms, 243 k-points, 1,024-point k-mesh for the density of states): 72 s on 16 vCPUs (Intel Xeon)."]}}